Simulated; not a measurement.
{"formula": "BaCuP", "space_group": "P6_3/mmc", "property": "plasma frequency and Fermi velocity", "method": {"name": "r²SCAN", "program": "The DFT code and BoltzTraP2 26.3.1", "known_error": "In our tests on 28 metals, its plasma frequencies missed the measured ones by 13% in the median and were mostly too high, most of all in the magnets Fe and FeSn, at 1.7 and 2.6 times the measured."}, "notes": ["BoltzTraP2 interpolated the bands from 312 irreducible k-points. The sums over the Fermi surface are at 300 K, without spin–orbit coupling. The plasma frequency is Drude's, unscreened. All electrons are taken to have one mean free path λ, which isn't calculated. Correlations that make electrons heavier are left out."], "caution": "Some of these results are doubtful; see the notes after them.", "structure": {"cell": {"a": 4.189, "c": 9.21}, "sites": [["Ba", "2a", 0, 0, 0], ["Cu", "2c", "1/3", "2/3", 0.25], ["P", "2d", "1/3", "2/3", 0.75]], "relaxed_in": "r²SCAN", "starting_structure": "a calculated one from the Materials Project"}, "values": {"plasma_frequency_eV": 1.4, "rms_fermi_velocity_1e5_m_per_s": 4.11, "resistivity_times_mean_free_path_1e-16_ohm_m2": 108, "lowest_plasma_frequency_eV": 0.98, "highest_plasma_frequency_eV": 1.57, "resistivity_times_mean_free_path_along_best_axis_1e-16_ohm_m2": 89.7, "resistivity_times_mean_free_path_along_worst_axis_1e-16_ohm_m2": 179}, "ground_state": {"method": "r²SCAN", "program": "dft", "energy_above_hull_meV_per_atom": 0, "magnetic_order": "none"}, "notes_on_the_results": {"notes": ["The plasma frequency is 1.57 eV in the ab plane and 0.98 along c, with a root mean square of 1.40.", "The resistivity times λ is 89.7 × 10⁻¹⁶ Ω m² in the ab plane and 179 along c, with a harmonic mean of 108.", "In this method it has few carriers, whose number rests on a slight overlap of the bands, so these figures are only rough.", "The remaining notes are on the crystal's structure and ground state.", "Learned potentials relaxed some other structures of this formula and put them higher, and DFT didn't calculate them, so one may still be lower."]}, "run_times": {"this_property": ["r²SCAN single point with band energies, 2 runs (6 atoms, 500 k-points): 12 s (bands at 48 k-points) and 19 s (bands at 120 k-points) on 4 vCPUs (Intel Xeon).", "r²SCAN single point with band energies, 3 runs (6 atoms, 500 k-points): from 7 s (bands at 320 k-points) to 15 s (bands at 312 k-points) on 16 vCPUs, summing to 31 s.", "BoltzTraP2, band interpolation and Boltzmann transport, 3 runs (6 atoms, 6 bands): from 3 s (48 irreducible k-points) to 6 s (312 irreducible k-points) on 4 vCPUs, summing to 12 s.", "Together these used 11 vCPU-minutes."]}}